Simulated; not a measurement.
{"material": "amorphous Ti₀.₇La₀.₃O₁.₅₉N₀.₁₈ on Si", "family": "amorphous insulators on silicon, germanium and other cubic channels", "design": {"channel": "Si", "host": "Ti", "guest": "La", "share": 0.3, "nitrogen": 0.1}, "what": "band alignment of amorphous Ti₀.₇La₀.₃O₁.₅₉N₀.₁₈ and Si(001), as the mean of 10 stacks", "method": "A stack is periodic, with two abrupt interfaces on Si(001), and has no native oxide, interlayer or hydrogen. No fixed charge is added. The insulator has just enough extra anions to take the electrons of the faces' cut bonds. The insulator was melted and quenched between the faces by the learned potential PET-MAD, with every mass set to 25 u, under restraints that keep the channel whole, its back bonds free of anions, the anions apart and the film unpolarised. Then r²SCAN relaxed it for up to about eight steps at one k-point, with the channel's inner planes held, and lined up the two sides by the potentials at their atoms. The insulator's edges are medians over 6 cells of the glass alone, which PET-MAD quenched and r²SCAN relaxed. They are from PBE0 with 1/ε∞ of exact exchange, in one snapshot of PET-MAD's zero-point and 300 K vibrations. The channel's edges are HSE06's at r²SCAN's lattice, with the valence edge raised as spin–orbit coupling raises r²SCAN's. The code is our DFT code, but for the channel's lattice and spin–orbit shift and the glass's ε∞, which are VASP's. VASP is version 6.6.1, in our patched build r9 for the channel, and our patched build r10 for the permittivity. Stacks and cells of the glass are tested by their structures, with limits of our own, and those that fail are left out of the means. A stack fails if no chain of bonds leads through its insulator, if it holds a molecule of N₂, or if it partly crystallised. A cell of the glass fails for either of the last two reasons, and also counts as partly crystallised if neighbouring cations' bond-order vectors q₆ overlap by over 0.5 on average. One with a bond between two anions is also run in r²SCAN on 2×2×2 k-points, and fails unless it has a gap of at least 0.5 eV there. Any that fail several tests are counted under only one. The method's own check against measurements was made without these tests. In 4 of the 6 cells of the glass that count, the conduction edge passes over a different number of empty levels in the snapshot than at rest, so its shift with the vibrations is partly a change of level. PET-MAD gives forces in two ways, as the gradient of its energy and by a quicker direct prediction, which needn't agree with it. The glass alone was quenched with the gradient. The stacks, and the glasses in the method's own check against measurements, were quenched with the direct forces. On average, the middles of the stacks' films are 92% as dense as the glass. The optical permittivity is from r²SCAN in VASP.", "check_against_measurements": {"summary": "This method failed its check, against internal photoemission from one group on 12 channels and photoemission from seven groups on silicon. Between channels, a change in the insulator's conduction edge over the channel's valence edge was 0.68 eV off (root mean square), where 0.5 was allowed and predicting no change gives 0.70. A change of insulator was 0.69 eV off for electrons, against 0.64, and 0.87 for holes, against 0.92. Without silica, both were about twice as far off as predicting no change. Against internal photoemission, the conduction edges of insulators other than silica lay 0.5 eV too low on silicon, on average, and 0.5 eV too high on germanium. Barriers for holes were 0.7 eV too high on average, and Al₂O₃'s and HfO₂'s on silicon 0.9 to 2.3 eV too high. Nine of the alloy channels weren't compared, SiGe among them. The channel's gap, which the barrier for electrons subtracts, is unchecked, as are the density, the permittivity and the bonds.", "properties": {}}, "caveats": ["The potential feels no long-range field, and it sets where the ions near the interface end up, and so the interface's dipole. Melting eight pairs again in r²SCAN moved their mean barriers by up to 0.7 eV, and the standard errors leave that out.", "A stack has a gap if r²SCAN gives it over 0.3 eV at its one k-point. The others are averaged in, and the mean is unsound if they are the majority.", "By our own rule, a cell is partly crystallised if its cations' strongest Bragg peak is over half a perfect crystal's. Glassy ones have 0.15 to 0.4 of it, and some lie between.", "The hybrid's gaps of these glasses can miss those of real films by about 2 eV either way. Silica's is 9.9 eV against a measured 8.9 (Afanas'ev and Stesmans, 2000)."], "against_photoemission": "This very pair wasn't compared. In the check's TiO₂ on Si, the barrier for holes is 1.13 eV above one group's measured value. Nitrogen moves the valence edge, and this design may miss by another amount.", "percent_of_stacks_with_a_gap": 100.0, "channel_gap_ev": 1.117, "values": {"electron_barrier_ev": 0.686, "hole_barrier_ev": 2.603, "insulator_gap_ev": 4.407, "density_g_cm3": 4.41, "optical_permittivity": 4.755}, "standard_errors_of_sampling": {"electron_barrier_ev": 0.082, "hole_barrier_ev": 0.091, "insulator_gap_ev": 0.075, "density_g_cm3": 0.066, "optical_permittivity": 0.072}, "standard_deviation_between_stacks_ev": 0.225, "with_the_glass_edges_from": {"r2scan": {"electron_barrier_ev": -0.01, "hole_barrier_ev": 1.965}, "hse06": {"electron_barrier_ev": 0.486, "hole_barrier_ev": 2.471}, "dielectric_dependent_pbe0_at_rest": {"electron_barrier_ev": 0.734, "hole_barrier_ev": 2.665}}, "tests_of_the_structures": {"stacks": {"calculated": 10, "passed": 10}, "cells_of_the_glass": {"calculated": 6, "passed": 6}}, "definitions": "The barrier for holes is the channel's valence edge less the insulator's, and that for electrons is the insulator's conduction edge less the channel's. By our own rule, the glass's valence edge passes over one filled level for every 20 anions, which in oxides usually puts it 0.2 to 0.7 eV under the highest, and with nitrogen can put it further. Its conduction edge passes over up to as many empty levels that are spread over fewer than ten atoms.", "run_times": ["r²SCAN and HSE06 on the channel's crystal in our DFT code (8 atoms): 26 s on 16 vCPUs (Intel Xeon).", "melt and quench of the insulator on the channel with PET-MAD, 10 runs (214 atoms): 973 to 1,450 s each on 16 vCPUs (AMD EPYC, Intel Xeon).", "r²SCAN relaxation of the stack in our DFT code, 10 runs (214 atoms): 121 to 235 s each on 16 vCPUs (AMD EPYC, Intel Xeon).", "melt, quench and vibrations of the glass with PET-MAD, on its energy's gradient, 6 runs (102 atoms): 3,514 to 3,897 s each on 4 vCPUs (AMD EPYC).", "r²SCAN relaxation of the glass in our DFT code, 6 runs (102 atoms): 158 to 529 s each on 16 vCPUs (AMD EPYC).", "levels of the glass in our DFT code, once with HSE06 and twice with dielectric-dependent PBE0, 6 runs (102 atoms): 298 to 907 s each on 16 vCPUs (AMD EPYC, Intel Xeon)."]}